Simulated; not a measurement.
{"formula": "Be0.933V0.067Te", "space_group": "F-43m", "property": "random alloy", "of": {"alloy": "Be1-xVxTe", "x": 0.067}, "method": {"name": "r²SCAN on a special quasirandom cell of 60 atoms, at 0 K and without the entropy of mixing; the gap is HSE06's without spin–orbit coupling, from that cell's highest filled level to its lowest empty one", "program": "The DFT code, and icet 4.0 for the arrangement", "known_error": "In our tests on 44 magnetic insulators of 3d metals, HSE06 missed the measured gap, mostly an edge of absorption, by 0.7 eV on average, and was usually too wide."}, "notes": ["The gap is that of one small arrangement, whose outermost levels may lie on a few atoms, so it can differ in a larger cell.", "In our tests two codes' mixing energies differed by up to 1.3 meV per atom, which here would be 0.04 eV in the interaction parameter.", "The cell's spins were started in the ferromagnetic order that was found for VTe. No other start was tried, so a lower state may exist, and a real alloy's spins may be disordered. The mixing energy is taken from each end member's own lowest state, which for BeTe has no moments.", "Without a U, r²SCAN's gap in a compound with moments on an open d shell can be several times too narrow, or missing.", "HSE06 can hold up the moments of an open d shell, and open a false gap in a compound that is really a metal, or make a real gap far too wide.", "r²SCAN can choose the wrong magnetic order for an end member, or give one to a crystal that really has none.", "Spin–orbit coupling is left out, which may narrow the gap.", "The cell holds only 2 V atoms, so it is a rough stand-in for a random alloy.", "The distances are means over each shared site's 4 nearest atoms.", "The formation energy is relative to hcp Be, bcc V and trigonal Te."], "caution": "Some of these results are doubtful; see the notes after them.", "structure": {"cell": {"a": 5.704}, "sites": [[{"Be": 0.933, "V": 0.067}, "4a", 0, 0, 0], ["Te", "4c", 0.25, 0.25, 0.25]], "relaxed_in": "r²SCAN", "starting_structure": "one between the relaxed BeTe and VTe, both begun in the structure of BeTe, which is a calculated one from the Materials Project"}, "values": {"band_gap_eV": 1.53, "mixing_energy_meV_per_atom": 21.2, "interaction_parameter_eV_per_shared_site": 0.682, "formation_energy_eV_per_atom": -0.429, "net_spin_moment_μB_per_atom": 0.1, "mean_sizes_of_spin_moments_in_atomic_spheres_μB": {"V": 2.46}, "density_g_per_cm3": 4.99, "volume_Å3_per_atom": 23.2, "volume_above_vegards_law_percent": 0.4, "mean_nearest_neighbour_distances_Å": {"Be–Te": 2.46, "V–Te": 2.67}}, "ground_state": {"method": "r²SCAN", "program": "dft", "energy_above_hull_meV_per_atom": 48}, "notes_on_the_results": {"notes": ["By a learned potential, VTe would distort in this structure and gain 7 meV per atom. Its energy and volume leave that out, while the alloy's cell was free to distort, so the mixing energy may be too low, and the departure from Vegard's law may be the distortion's.", "Among measured and predicted phases the hull is of BeTe (F-43m) and VTe (P6_3/mmc), and lies 27 meV per atom below the end members in this structure, from which the mixing energy is taken.", "The structure is the supercell's average, in BeTe's symmetry, and the atoms lie up to 0.42 Å from its sites. A learned potential took the relaxation's first steps, and DFT finished it."]}, "run_times": {"this_property": ["r²SCAN single point, 3 runs (2 atoms): from 3 s (5×5×5 k-mesh) to 4 s (9×9×9 k-mesh) on 4 vCPUs (Intel Xeon), summing to 11 s.", "r²SCAN relaxation (2 atoms, 6×6×6 k-mesh, 4 steps): 5 s on 4 vCPUs (Intel Xeon).", "r²SCAN single point with band energies, 2 runs (2 atoms, 6×6×6 k-mesh): 4 s (bands at 5 k-points) and 6 s (bands at 52 k-points) on 4 vCPUs (Intel Xeon).", "r²SCAN+SOC single point with band energies, 2 runs (2 atoms, 5×5×5 k-mesh): 4 s (bands at 9 k-points) and 5 s (with a search for the band edges over many further k-points) on 4 vCPUs (Intel Xeon).", "The learned potential PET-OMat, first guess at the structure, which DFT may not use (2 atoms): 10 s on 4 vCPUs (AMD EPYC).", "r²SCAN single point, 22 runs: from 5 s (2 atoms, 6×6×6 k-mesh, spin-polarised) to 22 s (8 atoms, 256 k-points, spin-polarised, light settings) on 4 vCPUs (AMD EPYC), summing to 3.3 min.", "r²SCAN single point, 2 runs (spin-polarised): 9 s (8 atoms, 432 k-points) and 6.8 min (60 atoms, 80 k-points) on 16 vCPUs (AMD EPYC).", "r²SCAN relaxation, 5 runs (spin-polarised): from 8 s (2 atoms, 8×8×8 k-mesh, 2 steps) to 21 s (2 atoms, 15×15×15 k-mesh, 4 steps) on 4 vCPUs (AMD EPYC), summing to 73 s.", "r²SCAN relaxation, 5 runs (spin-polarised): from 14 s (8 atoms, 169 k-points, 5 steps) to 5.6 min (60 atoms, 36 k-points, 5 steps) on 16 vCPUs (AMD EPYC), summing to 7.3 min.", "r²SCAN single point with band energies, 3 runs (2 atoms, 15×15×15 k-mesh, spin-polarised): from 12 s (bands at 6 k-points) to 18 s (bands at 132 k-points) on 4 vCPUs (AMD EPYC), summing to 46 s.", "r²SCAN single point with band energies, 2 runs (60 atoms, 80 k-points, spin-polarised): 9.8 min (bands at 59 k-points) and 12 min (bands at 76 k-points) on 16 vCPUs (AMD EPYC).", "The learned potential PET-OMat, relaxations of the shaken end members, with the choice of their supercell (60 atoms): 2.5 min on 4 vCPUs (AMD EPYC).", "icet and the learned potential PET-OMat, search for a special quasirandom structure, and its relaxation to start DFT from (60 atoms): 37 s on 4 vCPUs (AMD EPYC).", "HSE06 single point with band energies (60 atoms, 8 k-points, bands at 3 k-points, spin-polarised): 5.4 min on 32 vCPUs (AMD EPYC).", "Together these used 13 vCPU-hours.", "Of these, the runs added for a random alloy's supercell (methods run: r²SCAN, a learned potential, HSE06) used 13 vCPU-hours.", "A calculation may also rest on runs that weren't added for it.", "Its runs, timed or not, include those on its pure end members."]}}